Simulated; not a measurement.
{"series": "on α-cristobalite SiO₂(101) with 4.9 single silanols per nm²: first GaMe₃ binds at O–H and loses Me as CH₄; and in this step H₂O replaces the grafted group's Me with OH, releasing CH₄, with or without a helper, whose own adsorption counts in energies from the gas", "what_changes": "the helping molecule", "about": "These values are gathered from the members' own records, and the series may have further members that aren't given here. A pair of members is compared in the methods that have both. The methods disagree on it if two put it in opposite orders, each by more than any stated margin, and it's otherwise too close to tell if one is within that margin. Signs are counted likewise. A percentage is null where the mean size is within the margin. Agreement between methods doesn't show that they're right.", "quantities": [{"quantity": "the barrier from the lowest earlier minimum on the surface to the saddle, in eV", "methods_and_checks": ["Plane-wave PAW DFT on slabs in the DFT code, with no zero-point terms. A learned potential proposed the structures, r²SCAN+rVV10 converged them, and any other method is a single point on those. This sort of step missed our check against measurements. Against 4 measured apparent activation energies, of silanes with silica's OH and of water with Al–CH₃, with zero-point terms added, r²SCAN+rVV10 was off by 0.27 eV on average (31% of their mean size), and too low in 2. On the same structures the error was 0.26 eV (30%) in HSE06-D3(BJ), 0.28 eV (33%) in rev-vdW-DF2, 0.48 eV (56%) in RPBE. Of 5 differences over 0.3 eV between those cases, r²SCAN+rVV10 had the right sign in 3, and was off by 0.45 eV (55%) on average. One reference was measured in supercritical CO₂, and one is our slope through two measured rates. No barrier of a metal precursor, or on a nitride, was checked. As a rough test of energies, one molecule's ligand exchanges in r²SCAN+rVV10 released this share of a whole cycle's measured heat, which includes the film's condensation: 72% for Al₂O₃. RPBE has no dispersion term, so can put a state that dispersion binds, as it does a large adsorbed molecule, far too high. The methods' agreement is therefore also counted without it. A value “on a cluster” is a hybrid's on the slab, corrected to the named method on a cluster that is cut from it, and so isn't independent of that hybrid's."], "members": [{"member": "none", "r²SCAN+rVV10": 1.16, "CCSD(T) on a cluster": 1.47, "HSE06-D3(BJ)": 1.29, "rev-vdW-DF2": 1.15, "RPBE": 1.3, "ωB97M-V": 1.44}, {"member": "one H₂O from the gas, which passes the proton on", "r²SCAN+rVV10": 1.19, "CCSD(T) on a cluster": 1.41, "HSE06-D3(BJ)": 1.28, "rev-vdW-DF2": 1.18, "RPBE": 1.19, "ωB97M-V": 1.38}], "agreement": {"margin": 0.03, "all methods but CCSD(T) on a cluster and RPBE": {"on_each_member's_sign": {"agree": 2, "disagree": 0}, "on_each_pair's_order": {"agree": 0, "disagree": 0, "too_close_to_tell": 1}}, "all methods": {"on_each_member's_sign": {"agree": 2, "disagree": 0}, "on_each_pair's_order": {"agree": 0, "disagree": 0, "too_close_to_tell": 1}}, "HSE06-D3(BJ) against r²SCAN+rVV10": {"on_each_member's_sign": {"agree": 2, "disagree": 0}, "on_each_pair's_order": {"agree": 0, "disagree": 0, "too_close_to_tell": 1}, "mean_difference": 0.11, "mean_absolute_difference_as_percent_of_the_mean_size": 9.4, "mean_absolute_difference_in_changes_between_members_as_percent_of_their_mean_size": 133.3}, "rev-vdW-DF2 against r²SCAN+rVV10": {"on_each_member's_sign": {"agree": 2, "disagree": 0}, "on_each_pair's_order": {"agree": 0, "disagree": 0, "too_close_to_tell": 1}, "mean_difference": -0.01, "mean_absolute_difference_as_percent_of_the_mean_size": 0.9, "mean_absolute_difference_in_changes_between_members_as_percent_of_their_mean_size": 0.0}, "ωB97M-V against r²SCAN+rVV10": {"on_each_member's_sign": {"agree": 2, "disagree": 0}, "on_each_pair's_order": {"agree": 0, "disagree": 0, "too_close_to_tell": 1}, "mean_difference": 0.235, "mean_absolute_difference_as_percent_of_the_mean_size": 20.0, "mean_absolute_difference_in_changes_between_members_as_percent_of_their_mean_size": 300.0}, "CCSD(T) on a cluster against r²SCAN+rVV10": {"on_each_member's_sign": {"agree": 2, "disagree": 0}, "on_each_pair's_order": {"agree": 0, "disagree": 0, "too_close_to_tell": 1}, "mean_difference": 0.265, "mean_absolute_difference_as_percent_of_the_mean_size": 22.6, "mean_absolute_difference_in_changes_between_members_as_percent_of_their_mean_size": 300.0}, "RPBE against r²SCAN+rVV10": {"on_each_member's_sign": {"agree": 2, "disagree": 0}, "on_each_pair's_order": {"agree": 0, "disagree": 0, "too_close_to_tell": 1}, "mean_difference": 0.07, "mean_absolute_difference_as_percent_of_the_mean_size": 6.0, "mean_absolute_difference_in_changes_between_members_as_percent_of_their_mean_size": 466.7}}}, {"quantity": "the largest rise on the whole way from the reactants to the products, any desorption included, in eV", "methods_and_checks": ["Plane-wave PAW DFT on slabs in the DFT code, with no zero-point terms. A learned potential proposed the structures, r²SCAN+rVV10 converged them, and any other method is a single point on those. This sort of step missed our check against measurements. Against 4 measured apparent activation energies, of silanes with silica's OH and of water with Al–CH₃, with zero-point terms added, r²SCAN+rVV10 was off by 0.27 eV on average (31% of their mean size), and too low in 2. On the same structures the error was 0.26 eV (30%) in HSE06-D3(BJ), 0.28 eV (33%) in rev-vdW-DF2, 0.48 eV (56%) in RPBE. Of 5 differences over 0.3 eV between those cases, r²SCAN+rVV10 had the right sign in 3, and was off by 0.45 eV (55%) on average. One reference was measured in supercritical CO₂, and one is our slope through two measured rates. No barrier of a metal precursor, or on a nitride, was checked. As a rough test of energies, one molecule's ligand exchanges in r²SCAN+rVV10 released this share of a whole cycle's measured heat, which includes the film's condensation: 72% for Al₂O₃. RPBE has no dispersion term, so can put a state that dispersion binds, as it does a large adsorbed molecule, far too high. The methods' agreement is therefore also counted without it. A value “on a cluster” is a hybrid's on the slab, corrected to the named method on a cluster that is cut from it, and so isn't independent of that hybrid's."], "members": [{"member": "none", "r²SCAN+rVV10": 1.16, "CCSD(T) on a cluster": 1.47, "HSE06-D3(BJ)": 1.29, "rev-vdW-DF2": 1.15, "RPBE": 1.3, "ωB97M-V": 1.44}, {"member": "one H₂O from the gas, which passes the proton on", "r²SCAN+rVV10": 1.19, "CCSD(T) on a cluster": 1.41, "HSE06-D3(BJ)": 1.28, "rev-vdW-DF2": 1.18, "RPBE": 1.19, "ωB97M-V": 1.38}], "agreement": {"margin": 0.03, "all methods but CCSD(T) on a cluster and RPBE": {"on_each_member's_sign": {"agree": 2, "disagree": 0}, "on_each_pair's_order": {"agree": 0, "disagree": 0, "too_close_to_tell": 1}}, "all methods": {"on_each_member's_sign": {"agree": 2, "disagree": 0}, "on_each_pair's_order": {"agree": 0, "disagree": 0, "too_close_to_tell": 1}}, "HSE06-D3(BJ) against r²SCAN+rVV10": {"on_each_member's_sign": {"agree": 2, "disagree": 0}, "on_each_pair's_order": {"agree": 0, "disagree": 0, "too_close_to_tell": 1}, "mean_difference": 0.11, "mean_absolute_difference_as_percent_of_the_mean_size": 9.4, "mean_absolute_difference_in_changes_between_members_as_percent_of_their_mean_size": 133.3}, "rev-vdW-DF2 against r²SCAN+rVV10": {"on_each_member's_sign": {"agree": 2, "disagree": 0}, "on_each_pair's_order": {"agree": 0, "disagree": 0, "too_close_to_tell": 1}, "mean_difference": -0.01, "mean_absolute_difference_as_percent_of_the_mean_size": 0.9, "mean_absolute_difference_in_changes_between_members_as_percent_of_their_mean_size": 0.0}, "ωB97M-V against r²SCAN+rVV10": {"on_each_member's_sign": {"agree": 2, "disagree": 0}, "on_each_pair's_order": {"agree": 0, "disagree": 0, "too_close_to_tell": 1}, "mean_difference": 0.235, "mean_absolute_difference_as_percent_of_the_mean_size": 20.0, "mean_absolute_difference_in_changes_between_members_as_percent_of_their_mean_size": 300.0}, "CCSD(T) on a cluster against r²SCAN+rVV10": {"on_each_member's_sign": {"agree": 2, "disagree": 0}, "on_each_pair's_order": {"agree": 0, "disagree": 0, "too_close_to_tell": 1}, "mean_difference": 0.265, "mean_absolute_difference_as_percent_of_the_mean_size": 22.6, "mean_absolute_difference_in_changes_between_members_as_percent_of_their_mean_size": 300.0}, "RPBE against r²SCAN+rVV10": {"on_each_member's_sign": {"agree": 2, "disagree": 0}, "on_each_pair's_order": {"agree": 0, "disagree": 0, "too_close_to_tell": 1}, "mean_difference": 0.07, "mean_absolute_difference_as_percent_of_the_mean_size": 6.0, "mean_absolute_difference_in_changes_between_members_as_percent_of_their_mean_size": 466.7}}}, {"quantity": "the saddle's energy from the gas, in eV", "methods_and_checks": ["Plane-wave PAW DFT on slabs in the DFT code, with no zero-point terms. A learned potential proposed the structures, r²SCAN+rVV10 converged them, and any other method is a single point on those. This sort of step missed our check against measurements. Against 4 measured apparent activation energies, of silanes with silica's OH and of water with Al–CH₃, with zero-point terms added, r²SCAN+rVV10 was off by 0.27 eV on average (31% of their mean size), and too low in 2. On the same structures the error was 0.26 eV (30%) in HSE06-D3(BJ), 0.28 eV (33%) in rev-vdW-DF2, 0.48 eV (56%) in RPBE. Of 5 differences over 0.3 eV between those cases, r²SCAN+rVV10 had the right sign in 3, and was off by 0.45 eV (55%) on average. One reference was measured in supercritical CO₂, and one is our slope through two measured rates. No barrier of a metal precursor, or on a nitride, was checked. As a rough test of energies, one molecule's ligand exchanges in r²SCAN+rVV10 released this share of a whole cycle's measured heat, which includes the film's condensation: 72% for Al₂O₃. RPBE has no dispersion term, so can put a state that dispersion binds, as it does a large adsorbed molecule, far too high. The methods' agreement is therefore also counted without it. A value “on a cluster” is a hybrid's on the slab, corrected to the named method on a cluster that is cut from it, and so isn't independent of that hybrid's."], "members": [{"member": "none", "r²SCAN+rVV10": 0.28, "CCSD(T) on a cluster": 0.63, "HSE06-D3(BJ)": 0.39, "rev-vdW-DF2": 0.34, "RPBE": 0.67, "ωB97M-V": 0.61}, {"member": "one H₂O from the gas, which passes the proton on", "r²SCAN+rVV10": -0.41, "CCSD(T) on a cluster": -0.02, "HSE06-D3(BJ)": -0.28, "rev-vdW-DF2": -0.3, "RPBE": 0.3, "ωB97M-V": -0.07}], "agreement": {"margin": 0.03, "all methods but CCSD(T) on a cluster and RPBE": {"on_each_member's_sign": {"agree": 2, "disagree": 0}, "on_each_pair's_order": {"agree": 1, "disagree": 0}}, "all methods": {"on_each_member's_sign": {"agree": 1, "disagree": 1}, "on_each_pair's_order": {"agree": 1, "disagree": 0}}, "HSE06-D3(BJ) against r²SCAN+rVV10": {"on_each_member's_sign": {"agree": 2, "disagree": 0}, "on_each_pair's_order": {"agree": 1, "disagree": 0}, "mean_difference": 0.12, "mean_absolute_difference_as_percent_of_the_mean_size": 34.8, "mean_absolute_difference_in_changes_between_members_as_percent_of_their_mean_size": 2.9}, "rev-vdW-DF2 against r²SCAN+rVV10": {"on_each_member's_sign": {"agree": 2, "disagree": 0}, "on_each_pair's_order": {"agree": 1, "disagree": 0}, "mean_difference": 0.085, "mean_absolute_difference_as_percent_of_the_mean_size": 24.6, "mean_absolute_difference_in_changes_between_members_as_percent_of_their_mean_size": 7.2}, "ωB97M-V against r²SCAN+rVV10": {"on_each_member's_sign": {"agree": 2, "disagree": 0}, "on_each_pair's_order": {"agree": 1, "disagree": 0}, "mean_difference": 0.335, "mean_absolute_difference_as_percent_of_the_mean_size": 97.1, "mean_absolute_difference_in_changes_between_members_as_percent_of_their_mean_size": 1.4}, "CCSD(T) on a cluster against r²SCAN+rVV10": {"on_each_member's_sign": {"agree": 1, "disagree": 0, "too_close_to_tell": 1}, "on_each_pair's_order": {"agree": 1, "disagree": 0}, "mean_difference": 0.37, "mean_absolute_difference_as_percent_of_the_mean_size": 107.2, "mean_absolute_difference_in_changes_between_members_as_percent_of_their_mean_size": 5.8}, "RPBE against r²SCAN+rVV10": {"on_each_member's_sign": {"agree": 1, "disagree": 1}, "on_each_pair's_order": {"agree": 1, "disagree": 0}, "mean_difference": 0.55, "mean_absolute_difference_as_percent_of_the_mean_size": 159.4, "mean_absolute_difference_in_changes_between_members_as_percent_of_their_mean_size": 46.4}}}, {"quantity": "the adsorption energy, in eV", "methods_and_checks": ["Plane-wave PAW DFT on slabs in the DFT code, with no zero-point terms. A learned potential proposed the structures, r²SCAN+rVV10 converged them, and any other method is a single point on those. This sort of step missed our check against measurements. Against 4 measured apparent activation energies, of silanes with silica's OH and of water with Al–CH₃, with zero-point terms added, r²SCAN+rVV10 was off by 0.27 eV on average (31% of their mean size), and too low in 2. On the same structures the error was 0.26 eV (30%) in HSE06-D3(BJ), 0.28 eV (33%) in rev-vdW-DF2, 0.48 eV (56%) in RPBE. Of 5 differences over 0.3 eV between those cases, r²SCAN+rVV10 had the right sign in 3, and was off by 0.45 eV (55%) on average. One reference was measured in supercritical CO₂, and one is our slope through two measured rates. No barrier of a metal precursor, or on a nitride, was checked. As a rough test of energies, one molecule's ligand exchanges in r²SCAN+rVV10 released this share of a whole cycle's measured heat, which includes the film's condensation: 72% for Al₂O₃. RPBE has no dispersion term, so can put a state that dispersion binds, as it does a large adsorbed molecule, far too high. The methods' agreement is therefore also counted without it. A value “on a cluster” is a hybrid's on the slab, corrected to the named method on a cluster that is cut from it, and so isn't independent of that hybrid's."], "members": [{"member": "none", "note": "In its adsorbed state a bond of the surface's own has already changed.", "r²SCAN+rVV10": -0.89, "CCSD(T) on a cluster": -0.84, "HSE06-D3(BJ)": -0.9, "rev-vdW-DF2": -0.81, "RPBE": -0.63, "ωB97M-V": -0.83}, {"member": "one H₂O from the gas, which passes the proton on", "note": "In its adsorbed state a bond of the surface's own has already changed.", "r²SCAN+rVV10": -1.6, "CCSD(T) on a cluster": -1.43, "HSE06-D3(BJ)": -1.56, "rev-vdW-DF2": -1.48, "RPBE": -0.89, "ωB97M-V": -1.45}], "agreement": {"margin": 0.03, "all methods but CCSD(T) on a cluster and RPBE": {"on_each_member's_sign": {"agree": 2, "disagree": 0}, "on_each_pair's_order": {"agree": 1, "disagree": 0}}, "all methods": {"on_each_member's_sign": {"agree": 2, "disagree": 0}, "on_each_pair's_order": {"agree": 1, "disagree": 0}}, "HSE06-D3(BJ) against r²SCAN+rVV10": {"on_each_member's_sign": {"agree": 2, "disagree": 0}, "on_each_pair's_order": {"agree": 1, "disagree": 0}, "mean_difference": 0.015, "mean_absolute_difference_as_percent_of_the_mean_size": 2.0, "mean_absolute_difference_in_changes_between_members_as_percent_of_their_mean_size": 7.0}, "rev-vdW-DF2 against r²SCAN+rVV10": {"on_each_member's_sign": {"agree": 2, "disagree": 0}, "on_each_pair's_order": {"agree": 1, "disagree": 0}, "mean_difference": 0.1, "mean_absolute_difference_as_percent_of_the_mean_size": 8.0, "mean_absolute_difference_in_changes_between_members_as_percent_of_their_mean_size": 5.6}, "ωB97M-V against r²SCAN+rVV10": {"on_each_member's_sign": {"agree": 2, "disagree": 0}, "on_each_pair's_order": {"agree": 1, "disagree": 0}, "mean_difference": 0.105, "mean_absolute_difference_as_percent_of_the_mean_size": 8.4, "mean_absolute_difference_in_changes_between_members_as_percent_of_their_mean_size": 12.7}, "CCSD(T) on a cluster against r²SCAN+rVV10": {"on_each_member's_sign": {"agree": 2, "disagree": 0}, "on_each_pair's_order": {"agree": 1, "disagree": 0}, "mean_difference": 0.11, "mean_absolute_difference_as_percent_of_the_mean_size": 8.8, "mean_absolute_difference_in_changes_between_members_as_percent_of_their_mean_size": 16.9}, "RPBE against r²SCAN+rVV10": {"on_each_member's_sign": {"agree": 2, "disagree": 0}, "on_each_pair's_order": {"agree": 1, "disagree": 0}, "mean_difference": 0.485, "mean_absolute_difference_as_percent_of_the_mean_size": 39.0, "mean_absolute_difference_in_changes_between_members_as_percent_of_their_mean_size": 63.4}}}, {"quantity": "the reaction energy, in eV", "methods_and_checks": ["Plane-wave PAW DFT on slabs in the DFT code, with no zero-point terms. A learned potential proposed the structures, r²SCAN+rVV10 converged them, and any other method is a single point on those. This sort of step missed our check against measurements. Against 4 measured apparent activation energies, of silanes with silica's OH and of water with Al–CH₃, with zero-point terms added, r²SCAN+rVV10 was off by 0.27 eV on average (31% of their mean size), and too low in 2. On the same structures the error was 0.26 eV (30%) in HSE06-D3(BJ), 0.28 eV (33%) in rev-vdW-DF2, 0.48 eV (56%) in RPBE. Of 5 differences over 0.3 eV between those cases, r²SCAN+rVV10 had the right sign in 3, and was off by 0.45 eV (55%) on average. One reference was measured in supercritical CO₂, and one is our slope through two measured rates. No barrier of a metal precursor, or on a nitride, was checked. As a rough test of energies, one molecule's ligand exchanges in r²SCAN+rVV10 released this share of a whole cycle's measured heat, which includes the film's condensation: 72% for Al₂O₃. RPBE has no dispersion term, so can put a state that dispersion binds, as it does a large adsorbed molecule, far too high. The methods' agreement is therefore also counted without it. A value “on a cluster” is a hybrid's on the slab, corrected to the named method on a cluster that is cut from it, and so isn't independent of that hybrid's."], "members": [{"member": "none", "r²SCAN+rVV10": -1.16, "HSE06-D3(BJ)": -1.08, "rev-vdW-DF2": -1.09, "RPBE": -1.12, "ωB97M-V": -1.07}, {"member": "one H₂O from the gas, which passes the proton on", "r²SCAN+rVV10": -1.16, "CCSD(T) on a cluster": -1.11, "HSE06-D3(BJ)": -1.08, "rev-vdW-DF2": -1.09, "RPBE": -1.13, "ωB97M-V": -1.07}], "agreement": {"margin": 0.03, "all methods but RPBE and CCSD(T) on a cluster": {"on_each_member's_sign": {"agree": 2, "disagree": 0}, "on_each_pair's_order": {"agree": 0, "disagree": 0, "too_close_to_tell": 1}}, "all methods": {"on_each_member's_sign": {"agree": 2, "disagree": 0}, "on_each_pair's_order": {"agree": 0, "disagree": 0, "too_close_to_tell": 1}}, "HSE06-D3(BJ) against r²SCAN+rVV10": {"on_each_member's_sign": {"agree": 2, "disagree": 0}, "on_each_pair's_order": {"agree": 0, "disagree": 0, "too_close_to_tell": 1}, "mean_difference": 0.08, "mean_absolute_difference_as_percent_of_the_mean_size": 6.9, "mean_absolute_difference_in_changes_between_members_as_percent_of_their_mean_size": null}, "rev-vdW-DF2 against r²SCAN+rVV10": {"on_each_member's_sign": {"agree": 2, "disagree": 0}, "on_each_pair's_order": {"agree": 0, "disagree": 0, "too_close_to_tell": 1}, "mean_difference": 0.07, "mean_absolute_difference_as_percent_of_the_mean_size": 6.0, "mean_absolute_difference_in_changes_between_members_as_percent_of_their_mean_size": null}, "ωB97M-V against r²SCAN+rVV10": {"on_each_member's_sign": {"agree": 2, "disagree": 0}, "on_each_pair's_order": {"agree": 0, "disagree": 0, "too_close_to_tell": 1}, "mean_difference": 0.09, "mean_absolute_difference_as_percent_of_the_mean_size": 7.8, "mean_absolute_difference_in_changes_between_members_as_percent_of_their_mean_size": null}, "RPBE against r²SCAN+rVV10": {"on_each_member's_sign": {"agree": 2, "disagree": 0}, "on_each_pair's_order": {"agree": 0, "disagree": 0, "too_close_to_tell": 1}, "mean_difference": 0.035, "mean_absolute_difference_as_percent_of_the_mean_size": 3.0, "mean_absolute_difference_in_changes_between_members_as_percent_of_their_mean_size": null}}}]}